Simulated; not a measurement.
{"material": "amorphous Ga₂Zn₂O₅ on monolayer MoS₂", "family": "amorphous insulators on monolayer channels", "design": {"channel": "MoS2", "host": "Ga", "guest": "Zn", "share": 0.5, "nitrogen": 0}, "what": "one periodic stack of amorphous Ga₂Zn₂O₅ and monolayer MoS₂, with two interfaces", "formula": "Ga32Mo12Zn32H8O84S24", "method": "A stack is periodic, with one perfect trigonal prismatic sheet of 12 formula units between the two faces of a film of the insulator. The film was melted and quenched alone by the learned potential PET-MAD, with every mass set to 25 u, and four hydrogens on each face, which extra anions balance (two H₂O in an oxide). Restraints kept it within 21 Å, the anions apart, and each hydrogen on an anion near its face. That potential, with D3's dispersion, laid the sheet on the film and set the stack's height. Then r²SCAN+rVV10 relaxed its atoms for up to about eight steps at Γ, and r²SCAN at one other k-point lined up the sheet and the film's middle by the potentials at their atoms. The insulator's edges are medians over 6 cells of the glass alone, which PET-MAD quenched and r²SCAN relaxed. They are from PBE0 with 1/ε∞ of exact exchange, in one snapshot of PET-MAD's zero-point and 300 K vibrations. The sheet is cut from the 2H crystal, as r²SCAN+rVV10 relaxes that. Its edges are the free sheet's in HSE06, each moved as spin–orbit coupling moves r²SCAN's. The code is our DFT code, but for the crystal, the spin–orbit shifts and the glass's ε∞, which are VASP's.", "check_against_measurements": {"summary": "This method failed its check, against 20 barriers for holes by photoemission on MoS₂ and WS₂ of one or more layers. A change of insulator was 1.31 eV off (root mean square), where 0.5 was allowed and predicting no change gives 1.28. The values were 1.0 eV off, and the worst, one each of TiO₂ and ZnO, 2.5 eV. Three changes of channel on silica were 0.95 eV off, against 0.57. Six conduction edges by internal photoemission were from 0.4 eV too low to 1.4 eV too high. These figures are from before hydrogen was tethered to the anions in the melt. The channel's gap, which the barrier for electrons subtracts, is unchecked, as are the density, the permittivity and the bonds.", "properties": {}}, "caveats": ["The barriers rest on the dipoles of the film's faces, which the potential and the assumed amount of hydrogen set, and the standard errors leave that out. The potential feels no long-range field, and nothing keeps a film unpolarised. So a stack's barriers are for the film's middle, between faces whose own can differ by 2 eV. An insulator that is grown on a sheet may meet it quite differently, and its screening of the sheet's gap isn't included.", "A stack has a gap if r²SCAN gives it over 0.3 eV at its one k-point. The others are averaged in, and the mean is unsound if they are the majority.", "By our own rule, a cell is partly crystallised if its cations' strongest Bragg peak is over half a perfect crystal's. Glassy ones have 0.15 to 0.4 of it, and some lie between.", "The hybrid's gaps of these glasses can miss those of real films by about 2 eV either way. Silica's is 9.9 eV against a measured 8.9 (Afanas'ev and Stesmans, 2000).", "The quick quench leaves defects in some films, such as molecules of water, or silicon with under four anions."], "against_photoemission": "This very pair wasn't compared. In the check's ZnO on multilayer MoS₂, the barrier for holes is 2.50 eV below one group's measured value. This design may miss by another amount.", "this_stack": {"electron_barrier_ev": 0.346, "hole_barrier_ev": 1.423, "r2scan_gap_at_one_k_point_ev": 2.074}, "mean_of_all_stacks": {"electron_barrier_ev": 0.514, "hole_barrier_ev": 1.256, "percent_with_a_gap": 100.0}, "partly_crystallised": false, "strongest_bragg_peak_of_the_cations": 0.183, "closest_pair_across_without_hydrogen": {"atoms": "S–O", "angstrom": 2.76}, "hydrogens_on_no_anion": 0, "oxygens_with_two_or_more_hydrogens": 0, "quench_ps": 15.6, "structure_from_learned_potential": {"lattice_angstrom": [[11.0, 0.0, 0.0], [-5.5, 9.526, 0.0], [0.0, 0.0, 26.241]], "sites_fractional": [["Mo", 0.147, 0.6363, 0.0612], ["S", 0.8145, 0.3026, 0.0014], ["S", 0.8127, 0.3026, 0.1199], ["Mo", 0.3129, 0.9673, 0.0608], ["S", 0.9808, 0.6339, 0.0009], ["S", 0.9791, 0.6357, 0.1199], ["Mo", 0.1466, 0.1349, 0.0606], ["S", 0.8129, 0.8012, 0.0002], ["S", 0.8104, 0.7959, 0.1162], ["Mo", 0.3139, 0.4689, 0.0609], ["S", 0.9788, 0.1345, 0.002], ["S", 0.9795, 0.135, 0.1196], ["Mo", 0.4793, 0.8008, 0.0603], ["S", 0.1466, 0.4707, 0.0026], ["S", 0.1471, 0.4693, 0.1204], ["Mo", 0.4809, 0.3028, 0.0606], ["S", 0.1474, 0.9693, 0.0008], ["S", 0.1452, 0.9675, 0.1197], ["Mo", 0.6436, 0.6314, 0.0588], ["S", 0.3137, 0.3022, 0.0018], ["S", 0.3137, 0.3016, 0.1201], ["Mo", 0.8118, 0.9672, 0.06], ["S", 0.4775, 0.6342, 0.0004], ["S", 0.4815, 0.6357, 0.1196], ["Mo", 0.6469, 0.1351, 0.0604], ["S", 0.3128, 0.8011, 0.0013], ["S", 0.3147, 0.8024, 0.1201], ["Mo", 0.8126, 0.4686, 0.0604], ["S", 0.4791, 0.1349, 0.0021], ["S", 0.4808, 0.1361, 0.1194], ["Mo", 0.9807, 0.8006, 0.0594], ["S", 0.6463, 0.4663, 0.0004], ["S", 0.6462, 0.4689, 0.1195], ["Mo", 0.9798, 0.3024, 0.0609], ["S", 0.6457, 0.9679, 0.0009], ["S", 0.6456, 0.9671, 0.1195], ["O", 0.5419, 0.8812, 0.7192], ["Zn", 0.1835, 0.8476, 0.5601], ["Ga", 0.4025, 0.8994, 0.7517], ["O", 0.2165, 0.6094, 0.8785], ["O", 0.7728, 0.6791, 0.5502], ["Zn", 0.5438, 0.4676, 0.7455], ["Ga", 0.3124, 0.1466, 0.7131], ["Ga", 0.9387, 0.8725, 0.7107], ["Ga", 0.6695, 0.8204, 0.8522], ["O", 0.9447, 0.6132, 0.8432], ["O", 0.9326, 0.1045, 0.2946], ["O", 0.3765, 0.1482, 0.3119], ["Ga", 0.8516, 0.7022, 0.8184], ["O", 0.7389, 0.5999, 0.7631], ["O", 0.1031, 0.9479, 0.2759], ["O", 0.764, 0.0491, 0.6394], ["O", 0.1147, 0.2277, 0.621], ["Ga", 0.586, 0.204, 0.7672], ["O", 0.3751, 0.01, 0.7066], ["O", 0.6898, 0.1323, 0.4707], ["O", 0.1818, 0.9887, 0.3827], ["O", 0.2137, 0.715, 0.4872], ["O", 0.187, 0.4739, 0.3185], ["O", 0.2815, 0.4498, 0.8241], ["Ga", 0.1209, 0.0034, 0.8172], ["O", 0.3502, 0.2201, 0.4449], ["Ga", 0.3737, 0.8922, 0.4817], ["Zn", 0.2476, 0.8574, 0.3783], ["O", 0.1218, 0.3005, 0.9189], ["O", 0.9053, 0.476, 0.7461], ["Zn", 0.9029, 0.7154, 0.3738], ["Ga", 0.0907, 0.2101, 0.6895], ["O", 0.3095, 0.8315, 0.3094], ["O", 0.8749, 0.9368, 0.2132], ["O", 0.634, 0.1609, 0.8969], ["Ga", 0.3144, 0.1849, 0.3751], ["O", 0.5086, 0.2887, 0.7305], ["O", 0.5079, 0.822, 0.878], ["O", 0.5003, 0.5833, 0.7058], ["Zn", 0.0774, 0.2577, 0.5319], ["O", 0.0775, 0.1459, 0.8274], ["Ga", 0.753, 0.9036, 0.6028], ["Ga", 0.8831, 0.6921, 0.6118], ["Ga", 0.2268, 0.102, 0.4983], ["O", 0.1656, 0.9079, 0.8661], ["Ga", 0.8078, 0.309, 0.4981], ["O", 0.6423, 0.0384, 0.3412], ["O", 0.9662, 0.3436, 0.8329], ["Ga", 0.1324, 0.4191, 0.87], ["O", 0.9345, 0.3974, 0.64], ["O", 0.0873, 0.965, 0.5487], ["Ga", 0.7361, 0.0321, 0.7088], ["O", 0.7802, 0.6364, 0.2398], ["O", 0.9176, 0.2161, 0.3904], ["Ga", 0.287, 0.9752, 0.2784], ["Ga", 0.5797, 0.0076, 0.8571], ["O", 0.2864, 0.137, 0.7876], ["O", 0.6961, 0.881, 0.4341], ["Ga", 0.0774, 0.2383, 0.4198], ["O", 0.9431, 0.1833, 0.7293], ["Zn", 0.6791, 0.2023, 0.2982], ["Ga", 0.8361, 0.5675, 0.7099], ["Zn", 0.7864, 0.0074, 0.3761], ["O", 0.4188, 0.9246, 0.4156], ["Zn", 0.9041, 0.8592, 0.5155], ["O", 0.4478, 0.4863, 0.2668], ["Zn", 0.9446, 0.8084, 0.2413], ["O", 0.608, 0.1899, 0.6161], ["Zn", 0.0756, 0.5352, 0.5992], ["O", 0.0987, 0.0406, 0.6965], ["O", 0.5031, 0.4447, 0.5886], ["Zn", 0.4772, 0.33, 0.2765], ["Zn", 0.1492, 0.7245, 0.8456], ["O", 0.8773, 0.3757, 0.3116], ["Ga", 0.8086, 0.5024, 0.2792], ["Ga", 0.7746, 0.9916, 0.2559], ["Ga", 0.8795, 0.4406, 0.8146], ["Ga", 0.0444, 0.0343, 0.3227], ["O", 0.6488, 0.3373, 0.2609], ["Zn", 0.5649, 0.6818, 0.4245], ["O", 0.318, 0.0017, 0.5144], ["O", 0.9701, 0.7348, 0.6844], ["Zn", 0.6234, 0.6554, 0.2583], ["Ga", 0.2407, 0.285, 0.7932], ["O", 0.8028, 0.9587, 0.5367], ["Ga", 0.5898, 0.7492, 0.7379], ["O", 0.1536, 0.2051, 0.3593], ["O", 0.5008, 0.8682, 0.5215], ["Zn", 0.3165, 0.301, 0.6026], ["O", 0.7579, 0.5584, 0.3405], ["Zn", 0.0468, 0.6445, 0.4485], ["O", 0.3232, 0.1429, 0.638], ["O", 0.0657, 0.6806, 0.374], ["Ga", 0.6145, 0.4372, 0.3843], ["Ga", 0.6808, 0.9673, 0.4909], ["Zn", 0.6332, 0.3679, 0.5952], ["O", 0.0106, 0.6264, 0.261], ["O", 0.6424, 0.2871, 0.3829], ["O", 0.3491, 0.9946, 0.2137], ["O", 0.7377, 0.0057, 0.8305], ["O", 0.4628, 0.6683, 0.3625], ["O", 0.5705, 0.7451, 0.6035], ["Zn", 0.5819, 0.1018, 0.4049], ["O", 0.4472, 0.5889, 0.4881], ["O", 0.7767, 0.8842, 0.7261], ["Zn", 0.2588, 0.5684, 0.4983], ["O", 0.7028, 0.1039, 0.2346], ["O", 0.8981, 0.897, 0.3619], ["O", 0.0249, 0.6764, 0.5815], ["Zn", 0.0948, 0.0332, 0.6162], ["O", 0.2619, 0.589, 0.5748], ["O", 0.4341, 0.3866, 0.3608], ["Zn", 0.3703, 0.3919, 0.4712], ["Zn", 0.4969, 0.839, 0.3253], ["O", 0.0538, 0.0936, 0.4652], ["O", 0.8948, 0.4523, 0.4501], ["O", 0.3482, 0.8764, 0.6087], ["O", 0.9222, 0.2821, 0.5429], ["O", 0.8856, 0.8654, 0.6301], ["Zn", 0.0084, 0.2997, 0.3162], ["Zn", 0.8027, 0.2251, 0.6054], ["Zn", 0.8986, 0.3294, 0.7062], ["O", 0.5406, 0.6903, 0.804], ["O", 0.7331, 0.5345, 0.6486], ["O", 0.7112, 0.1783, 0.7303], ["Ga", 0.4167, 0.7667, 0.5827], ["O", 0.6347, 0.5449, 0.4399], ["O", 0.256, 0.2635, 0.5328], ["O", 0.9856, 0.8569, 0.781], ["O", 0.7887, 0.7642, 0.8696], ["Zn", 0.141, 0.6226, 0.3146], ["O", 0.2897, 0.7464, 0.7905], ["O", 0.4886, 0.0363, 0.8032], ["O", 0.685, 0.3279, 0.8223], ["Ga", 0.3698, 0.6642, 0.8331], ["O", 0.262, 0.3057, 0.7228], ["Zn", 0.0175, 0.9359, 0.4242], ["Zn", 0.775, 0.5588, 0.4892], ["O", 0.1741, 0.3877, 0.4622], ["O", 0.623, 0.8241, 0.2729], ["Zn", 0.5731, 0.6092, 0.5408], ["Zn", 0.8531, 0.3646, 0.3848], ["Zn", 0.5678, 0.5776, 0.6419], ["O", 0.7283, 0.3979, 0.5316], ["Ga", 0.3672, 0.5018, 0.3274], ["Ga", 0.4345, 0.0546, 0.6359], ["O", 0.9353, 0.7495, 0.4566], ["Zn", 0.9121, 0.1556, 0.8068], ["H", 0.7503, 0.171, 0.2077], ["H", 0.0283, 0.6024, 0.2274], ["H", 0.8161, 0.8847, 0.1847], ["H", 0.4339, 0.9892, 0.2127], ["H", 0.1362, 0.9099, 0.9007], ["H", 0.5748, 0.1493, 0.9259], ["H", 0.0978, 0.2141, 0.9014], ["H", 0.6604, 0.2726, 0.8553]]}, "structure_after_r2scan": {"lattice_angstrom": [[11.0, 0.0, 0.0], [-5.5, 9.526, 0.0], [0.0, 0.0, 26.241]], "sites_fractional": [["Mo", 0.0908, 0.6244, 0.0583], ["S", 0.759, 0.292, 0.9994], ["S", 0.7573, 0.2905, 0.1182], ["Mo", 0.2579, 0.9568, 0.0577], ["S", 0.9239, 0.6231, 0.9984], ["S", 0.9247, 0.625, 0.118], ["Mo", 0.0906, 0.1234, 0.0583], ["S", 0.7563, 0.7903, 0.9981], ["S", 0.7537, 0.7865, 0.1155], ["Mo", 0.2569, 0.4565, 0.0581], ["S", 0.9229, 0.1228, 0.9992], ["S", 0.9238, 0.1234, 0.1179], ["Mo", 0.4234, 0.7898, 0.0576], ["S", 0.09, 0.4579, 0.9993], ["S", 0.091, 0.4577, 0.1181], ["Mo", 0.4248, 0.2907, 0.0583], ["S", 0.0907, 0.9571, 0.9982], ["S", 0.0915, 0.9559, 0.1173], ["Mo", 0.5883, 0.6215, 0.0572], ["S", 0.2587, 0.2899, 0.9995], ["S", 0.2574, 0.2901, 0.118], ["Mo", 0.7564, 0.9568, 0.0582], ["S", 0.4219, 0.6222, 0.9978], ["S", 0.4236, 0.6233, 0.1173], ["Mo", 0.5911, 0.124, 0.0582], ["S", 0.2569, 0.7899, 0.9981], ["S", 0.258, 0.791, 0.1176], ["Mo", 0.7577, 0.4577, 0.0587], ["S", 0.4247, 0.1242, 0.9985], ["S", 0.4242, 0.1243, 0.1171], ["Mo", 0.924, 0.7899, 0.0576], ["S", 0.5911, 0.4559, 0.9983], ["S", 0.5903, 0.4574, 0.1179], ["Mo", 0.9243, 0.2905, 0.0585], ["S", 0.5908, 0.9574, 0.9986], ["S", 0.5891, 0.9559, 0.1177], ["O", 0.5465, 0.8819, 0.7192], ["Zn", 0.1923, 0.847, 0.5602], ["Ga", 0.4046, 0.8975, 0.7509], ["O", 0.2183, 0.6109, 0.8789], ["O", 0.7863, 0.6892, 0.5502], ["Zn", 0.5518, 0.4699, 0.7439], ["Ga", 0.318, 0.149, 0.7142], ["Ga", 0.9455, 0.8758, 0.7103], ["Ga", 0.6725, 0.8218, 0.8513], ["O", 0.9481, 0.6153, 0.8432], ["O", 0.9665, 0.1082, 0.2916], ["O", 0.3978, 0.1553, 0.3144], ["Ga", 0.8568, 0.705, 0.8173], ["O", 0.7466, 0.6036, 0.7616], ["O", 0.1309, 0.9487, 0.2762], ["O", 0.7729, 0.055, 0.6403], ["O", 0.126, 0.2352, 0.6225], ["Ga", 0.5891, 0.2027, 0.7673], ["O", 0.38, 0.0118, 0.7067], ["O", 0.7075, 0.1392, 0.4717], ["O", 0.1991, 0.9939, 0.3808], ["O", 0.2301, 0.7201, 0.4876], ["O", 0.2094, 0.4768, 0.3194], ["O", 0.2857, 0.4496, 0.8278], ["Ga", 0.1256, 0.0054, 0.8181], ["O", 0.3621, 0.2211, 0.4477], ["Ga", 0.3885, 0.8988, 0.4829], ["Zn", 0.2659, 0.8617, 0.3784], ["O", 0.0986, 0.2926, 0.9192], ["O", 0.9098, 0.4773, 0.7466], ["Zn", 0.9158, 0.7147, 0.3741], ["Ga", 0.0986, 0.2152, 0.6909], ["O", 0.3333, 0.8355, 0.3106], ["O", 0.9019, 0.9244, 0.2111], ["O", 0.619, 0.1545, 0.8977], ["Ga", 0.334, 0.1918, 0.3774], ["O", 0.5135, 0.2895, 0.7308], ["O", 0.5095, 0.8197, 0.8778], ["O", 0.5076, 0.5852, 0.7044], ["Zn", 0.0887, 0.2652, 0.5356], ["O", 0.0811, 0.1468, 0.8285], ["Ga", 0.7645, 0.9108, 0.6034], ["Ga", 0.8954, 0.6989, 0.6116], ["Ga", 0.2377, 0.1046, 0.5011], ["O", 0.1689, 0.9093, 0.8673], ["Ga", 0.8234, 0.3172, 0.4986], ["O", 0.6624, 0.0418, 0.3419], ["O", 0.9704, 0.3468, 0.8316], ["Ga", 0.1324, 0.4208, 0.871], ["O", 0.9404, 0.405, 0.6421], ["O", 0.0982, 0.9673, 0.5514], ["Ga", 0.7413, 0.0337, 0.7094], ["O", 0.8055, 0.6335, 0.2402], ["O", 0.9335, 0.2142, 0.3897], ["Ga", 0.3165, 0.983, 0.2799], ["Ga", 0.578, 0.0051, 0.8573], ["O", 0.2916, 0.1394, 0.7889], ["O", 0.7144, 0.8861, 0.4358], ["Ga", 0.0903, 0.2368, 0.4217], ["O", 0.9495, 0.1849, 0.7304], ["Zn", 0.7073, 0.1989, 0.2957], ["Ga", 0.8468, 0.5715, 0.7089], ["Zn", 0.8044, 0.0052, 0.3759], ["O", 0.435, 0.9333, 0.417], ["Zn", 0.9183, 0.8703, 0.515], ["O", 0.4762, 0.4883, 0.2704], ["Zn", 0.9755, 0.8013, 0.2433], ["O", 0.615, 0.195, 0.616], ["Zn", 0.0816, 0.5324, 0.5979], ["O", 0.1067, 0.0457, 0.6974], ["O", 0.5144, 0.4518, 0.5878], ["Zn", 0.5047, 0.3314, 0.2775], ["Zn", 0.1531, 0.7265, 0.8452], ["O", 0.8997, 0.3759, 0.312], ["Ga", 0.8311, 0.4984, 0.2795], ["Ga", 0.8102, 0.9899, 0.2538], ["Ga", 0.8818, 0.4425, 0.8148], ["Ga", 0.0719, 0.0352, 0.3239], ["O", 0.672, 0.3323, 0.2602], ["Zn", 0.5849, 0.687, 0.4245], ["O", 0.328, 0.0036, 0.5159], ["O", 0.9817, 0.7401, 0.6846], ["Zn", 0.6558, 0.6568, 0.2656], ["Ga", 0.2452, 0.2866, 0.7952], ["O", 0.8196, 0.9714, 0.5381], ["Ga", 0.595, 0.7499, 0.7372], ["O", 0.1716, 0.2089, 0.3615], ["O", 0.515, 0.8728, 0.5222], ["Zn", 0.3289, 0.309, 0.6037], ["O", 0.7739, 0.5582, 0.3389], ["Zn", 0.0646, 0.6485, 0.4481], ["O", 0.3318, 0.1485, 0.639], ["O", 0.0832, 0.6858, 0.3737], ["Ga", 0.6346, 0.443, 0.3856], ["Ga", 0.6953, 0.9734, 0.4916], ["Zn", 0.6433, 0.374, 0.5942], ["O", 0.0369, 0.6271, 0.2607], ["O", 0.6625, 0.2938, 0.386], ["O", 0.3925, 0.0105, 0.217], ["O", 0.7393, 0.0085, 0.8317], ["O", 0.4845, 0.674, 0.3621], ["O", 0.5826, 0.7512, 0.6035], ["Zn", 0.6008, 0.1064, 0.4045], ["O", 0.4609, 0.5899, 0.4868], ["O", 0.7827, 0.8865, 0.7272], ["Zn", 0.2733, 0.572, 0.4981], ["O", 0.735, 0.1002, 0.2326], ["O", 0.9171, 0.8988, 0.3614], ["O", 0.0332, 0.6768, 0.5814], ["Zn", 0.1074, 0.0398, 0.6176], ["O", 0.2724, 0.5919, 0.575], ["O", 0.4511, 0.3935, 0.3666], ["Zn", 0.3788, 0.3924, 0.4723], ["Zn", 0.5215, 0.8433, 0.3241], ["O", 0.0657, 0.09, 0.4664], ["O", 0.9156, 0.4559, 0.4499], ["O", 0.3586, 0.8802, 0.609], ["O", 0.9385, 0.2973, 0.5458], ["O", 0.8939, 0.87, 0.6319], ["Zn", 0.0331, 0.2992, 0.317], ["Zn", 0.8105, 0.2317, 0.6067], ["Zn", 0.9061, 0.3308, 0.7075], ["O", 0.5439, 0.6906, 0.8033], ["O", 0.7438, 0.5407, 0.6479], ["O", 0.7167, 0.1794, 0.7313], ["Ga", 0.4268, 0.7702, 0.5833], ["O", 0.6657, 0.5622, 0.4384], ["O", 0.2642, 0.2659, 0.5345], ["O", 0.9934, 0.8599, 0.7807], ["O", 0.7942, 0.7686, 0.8682], ["Zn", 0.1646, 0.6263, 0.3164], ["O", 0.2927, 0.7453, 0.7903], ["O", 0.4902, 0.034, 0.8024], ["O", 0.6874, 0.3271, 0.8226], ["Ga", 0.3722, 0.6625, 0.8334], ["O", 0.2682, 0.3102, 0.7252], ["Zn", 0.0373, 0.9371, 0.4239], ["Zn", 0.7961, 0.5708, 0.4904], ["O", 0.1835, 0.3876, 0.4639], ["O", 0.658, 0.8289, 0.276], ["Zn", 0.5868, 0.6161, 0.5402], ["Zn", 0.8703, 0.3626, 0.3853], ["Zn", 0.5834, 0.5871, 0.641], ["O", 0.7425, 0.4057, 0.5313], ["Ga", 0.3887, 0.5041, 0.3291], ["Ga", 0.4418, 0.0587, 0.6361], ["O", 0.9569, 0.7565, 0.4581], ["Zn", 0.9151, 0.1564, 0.8079], ["H", 0.7808, 0.1667, 0.2054], ["H", 0.0559, 0.5972, 0.2285], ["H", 0.8332, 0.8582, 0.1872], ["H", 0.4829, 0.016, 0.2172], ["H", 0.1303, 0.9042, 0.9009], ["H", 0.5439, 0.1413, 0.9203], ["H", 0.0826, 0.209, 0.9012], ["H", 0.6596, 0.272, 0.8556]]}, "definitions": "The barrier for holes is the channel's valence edge less the insulator's, and that for electrons is the insulator's conduction edge less the channel's. By our own rule, the glass's valence edge passes over one filled level for every 20 anions, which in oxides usually puts it 0.2 to 0.7 eV under the highest, and with nitrogen can put it further. Its conduction edge passes over up to as many empty levels that are spread over fewer than ten atoms.", "run_times": ["r²SCAN and HSE06 on the channel in our DFT code, 2 runs (3 to 12 atoms): 8 to 30 s each on 16 vCPUs (AMD EPYC, Intel Xeon).", "melt, quench and vibrations of the glass with PET-MAD, 6 runs (135 atoms): 3,164 to 4,138 s each on 4 vCPUs (AMD EPYC).", "r²SCAN relaxation of the glass in our DFT code, 6 runs (135 atoms): 243 to 547 s each on 16 vCPUs (AMD EPYC, Intel Xeon).", "levels of the glass in our DFT code, once with HSE06 and twice with dielectric-dependent PBE0, 6 runs (135 atoms): 527 to 1,126 s each on 16 vCPUs (AMD EPYC, Intel Xeon).", "melt and quench of the film with PET-MAD, 16 runs (156 atoms): 2,494 to 3,147 s each on 4 vCPUs (AMD EPYC, Intel Xeon).", "relaxation of the sheet on the film with PET-MAD and D3, 16 runs (192 atoms): 494 to 1,355 s each on 4 vCPUs (AMD EPYC, Intel Xeon).", "r²SCAN+rVV10 relaxation of the stack in our DFT code, 16 runs (192 atoms): 72 to 145 s each on 16 vCPUs (AMD EPYC, Intel Xeon)."]}